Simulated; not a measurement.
{"formula": "BaZnTe2O7", "space_group": "Ama2", "property": "refractive index and optical absorption", "method": {"name": "r²SCAN by independent particles, moved to HSE06's gap, without excitons, local fields, phonons or spin–orbit coupling", "program": "dft", "known_error": "In our tests on 54 crystals with direct gaps over 1.2 eV, it missed the refractive index measured below the gap by 3% on average, while Abbe numbers were about a quarter too high, and absorption near the edge was often only half the measured."}, "notes": ["If p, d or f levels of Te form a band edge, spin–orbit coupling mixes them, which can brighten a weak or forbidden transition, though not one that parity forbids, and can shrink the spread between polarisations.", "The onsets share the error of HSE06's gap. In our tests on 150 semiconductors to which it gave 1 to 4 eV, HSE06 missed the measured gap by 0.3 eV on average, and was up to about 1 eV too narrow in ionic ones.", "Coordinates of k are in the reciprocal axes of the conventional cell.", "The remaining notes are on the crystal's structure and ground state.", "The gap of an oxide of Zn, Cd, In or tetravalent Sn in r²SCAN is often half the real one."], "caution": "Some of these results are doubtful; see the notes after them.", "values": {"refractive_index_at_long_wavelengths": 1.96, "electronic_permittivity": 3.86, "refractive_index_at_589_nm": 2.01, "refractive_index_at_589_nm_by_polarisation": {"along a": 2.03, "along b": 1.94, "along c": 2.06}, "birefringence_at_long_wavelengths": 0.104, "birefringence_at_589_nm": 0.119, "abbe_number": 29, "onset_of_direct_absorption_at_1_per_μm_eV": 4.07, "onset_above_band_gap_eV": 0.5, "onset_of_direct_absorption_at_10_per_μm_eV": 4.51, "direct_absorption_at_589_nm_per_μm": 0, "efficiency_of_an_ideal_solar_cell_0.5_μm_thick_by_direct_absorption_percent": 0.4}, "structure": {"cell": {"a": 5.56, "b": 15.405, "c": 7.323}, "sites": [["Ba", "4b", 0.25, 0.2105, 0], ["Zn", "4b", 0.25, 0.1152, 0.4838], ["Te", "4b", 0.25, 0.4223, 0.7385], ["Te", "4b", 0.25, 0.4266, 0.2547], ["O", "4a", 0, 0, 0.1287], ["O", "4b", 0.25, 0.3654, 0.4985], ["O", "4b", 0.25, 0.4841, 0.9669], ["O", "8c", 0.006, 0.1443, 0.6894], ["O", "8c", 0.0061, 0.3442, 0.8092]], "relaxed_in": "r²SCAN", "starting_structure": "a measured one from the Crystallography Open Database"}, "ground_state": {"method": "r²SCAN", "program": "dft", "energy_above_hull_meV_per_atom": 0, "magnetic_order": "none"}, "notes_on_the_results": {"notes": ["Every transition is moved up by 1.12 eV, which makes the least direct gap 3.59 eV, as in HSE06. That is also its band gap, to within 0.02 eV.", "The transition across r²SCAN's least direct gap, at the zone-boundary point k = (0, 0.5, 0.5), is weak: its Kane energy 2|p|²/m is 0.09 eV, as a mean over polarisations (0.26 along a, 0.00 along b and 0.00 along c). The first transition at that point whose mean Kane energy is 1 eV or more lies 2.34 eV higher.", "Direct absorption that is under 1 per μm, but can still matter in a thick piece, begins at the least direct gap of 3.59 eV.", "Some polarisation reaches 1 per μm at 3.59 eV, but from 3.85 to 4.01 eV none does, and only at 4.30 eV do they all. By axis, it is first reached at 3.59 eV along a, 4.30 eV along b and 4.22 eV along c. In between, the strongest absorption falls back to 0.64 per μm, at 3.97 eV.", "Up to 11 eV, the mean ε₂, smoothed, has peaks of 2.9 at 5.9 eV and 4.1 at 10.4 eV.", "A weaker band lies below the main absorption, and the onset at 1 per μm may be either's."]}, "run_times": {"this_property": ["HSE06 single point with band energies (22 atoms, 36 k-points, bands at 2 k-points): 51 s on 16 vCPUs (AMD EPYC).", "r²SCAN single point with independent-particle optics, 2 runs (22 atoms, 48 k-points): 33 s (1 k-point for the optics, 42 empty bands) and 9.1 min (77 empty bands) on 4 vCPUs (AMD EPYC).", "Together these used 52 vCPU-minutes."]}}